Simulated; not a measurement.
{"series": "interstitial H in a stack of Si₃N₄ on the polar faces of Al₀.₂₅Ga₀.₇₅N, by its depth at interface 2, the N face, (000-1), of Al₀.₂₅Ga₀.₇₅N under Si₃N₄", "what_changes": "its depth, and with it the local bonds and strain, and the potential of any built-in field, which in a glass is an accident of this small cell", "about": "These values are gathered from the members' own records, and the series may have further members that aren't given here. A pair of members is compared in the methods that have both. The methods disagree on it if two put it in opposite orders, each by more than any stated margin, and it's otherwise too close to tell if one is within that margin. Signs are counted likewise. A percentage is null where the mean size is within the margin. Agreement between methods doesn't show that they're right.", "quantities": [{"quantity": "the formation energy of charge +1, in eV, with atoms exchanged with their elements and the Fermi level at the valence edge of Al₀.₂₅Ga₀.₇₅N", "methods_and_checks": ["Plane-wave PAW DFT, with waves that fade out about a cutoff of 510 eV and end at 561, the one k-point (¼, ¼, ¼) and 0.01 eV of Gaussian smearing. The meta-GGA r²SCAN and the screened hybrid HSE06 each relaxed all the atoms, at a fixed lattice. Each cell is a periodic stack of 200 to 350 atoms or so, and a charge's images are corrected for in a model of layered dielectrics. Each charge has the lowest form that a search found near that site with the charge kept at the defect. Where a level lies outside the stack's gap, one of its charges is only metastable, and may lie several eV over a form that gives its carrier to the bands. A layer's band edges are calculated apart, in the same functional on a k-mesh, and lined up by the potential at its inner atoms. They are the bulk material's, and lack a thin layer's confinement, though a monolayer's are those of the lone sheet. A crystal's have r²SCAN's shift from spin–orbit coupling, which nothing else has, and a glass's lie in the tails of its bands. Against 10 measured levels of dangling bonds at Si and SiC under SiO₂, HSE06 was 0.58 eV off on average (28% of the gap). That failed our check, as it did no better between like cases than predicting no change. On Si its +1/0 levels were on average 0.31 eV too low (28%), and its 0/−1 levels 0.13 eV too high (12%). On SiC those of a C adatom over a second-layer C, which may not be the measured centre, were 2.01 eV too high (62%). On the hollow site, which was tried afterwards, its +1/0 level was 0.43 eV too low (13%), and its 0/−1 level 0.92 eV too high (28%). Against 46 measured levels of main-group defects in bulk crystals, placed in the middle of such stacks' channels, HSE06 gave a value for 43, and was 0.13 eV off on average (7% of the gap). That missed our marks, but beat predicting no change between like cases. Against 24 measured levels of transition metals placed likewise, HSE06 was 0.18 eV off on average (13% of the gap). That passed our check. Against 9 measured levels in insulators, which are less surely assigned, HSE06 gave a value for 7, and was 0.54 eV off on average (8% of the insulator's calculated gap), mostly too low. That missed our marks, but beat predicting no change between like cases. Against 36 measured valence offsets at insulators, HSE06 was 0.73 eV off on average (36% of their size), mostly too low. That missed our marks, but beat predicting no change between like cases. HSE06's isotropic hyperfine couplings were a median of 22% from 9 measured ones. That missed our marks, but beat predicting no change between like cases."], "members": [{"member": "5.6 Å into the amorphous Si₃N₄ from interface 1, the metal face, (0001), of Al₀.₂₅Ga₀.₇₅N under Si₃N₄ (started beside N245)", "note": "In HSE06 these atoms have left their sites in the clean stack, by up to 1.8 Å: in charge 0, Si224, N265 and N285. The energies and levels of such a charge include that rearrangement. In charge +1 the atoms ended in different forms in HSE06 and r²SCAN, so part of their difference is one of structure. In HSE06's charge 0 the defect's rebonding has left Si196 short of a bond, about 7 Å away and 0.7 Å into the amorphous Si₃N₄ from interface 2, the N face, (000-1), of Al₀.₂₅Ga₀.₇₅N under Si₃N₄. In HSE06's charge 0 the defect's rebonding has left Si224 short of a bond, about 4 Å away and 2.4 Å into the amorphous Si₃N₄ from interface 2, the N face, (000-1), of Al₀.₂₅Ga₀.₇₅N under Si₃N₄. In charge 0 an unpaired electron is centred there. A carrier on such an atom counts as staying at the defect, but the place given and the model of the images don't follow it there. In HSE06's charge −1 one of the stack's own H atoms has left its bond (N6–H164), which makes another defect. Its energy and levels include that reaction. In HSE06's charge 0 the H is no atom or hydride, but still a proton on an anion, and each electron beyond charge +1 lies on the stack's own atoms beside it.", "HSE06": -2.32, "HISS": -2.75}, {"member": "2.1 Å into the amorphous Si₃N₄ from interface 2, the N face, (000-1), of Al₀.₂₅Ga₀.₇₅N under Si₃N₄ (started beside N248)", "note": "In HSE06 these atoms have left their sites in the clean stack, by up to 1.5 Å: in charge −1, N183. The energies and levels of such a charge include that rearrangement. In HSE06's charge +1, 0 and −1 one of the stack's own H atoms has left its bond (N14–H161), which makes another defect. Its energy and levels include that reaction. In HSE06's charge 0 and −1 the H is no atom or hydride, but still a proton on an anion, and each electron beyond charge +1 lies on the stack's own atoms beside it. A cell of twice the area moves HSE06's energy of charge −1 by -0.26 eV, so the values aren't converged to better than that.", "HSE06": -3.57, "HISS": -3.83, "r²SCAN": -2.95}, {"member": "1.9 Å into the amorphous Si₃N₄ from interface 2, the N face, (000-1), of Al₀.₂₅Ga₀.₇₅N under Si₃N₄ (started beside N256)", "note": "In HSE06's charge 0 the defect's rebonding has left Si190 short of a bond, about 4 Å away and 3.4 Å into the amorphous Si₃N₄ from interface 2, the N face, (000-1), of Al₀.₂₅Ga₀.₇₅N under Si₃N₄. In charge 0 an unpaired electron is centred there. A carrier on such an atom counts as staying at the defect, but the place given and the model of the images don't follow it there. In HSE06's charge 0 and −1 the H is no atom or hydride, but still a proton on an anion, and each electron beyond charge +1 lies on the stack's own atoms beside it.", "HSE06": -3.78, "HISS": -4.45, "r²SCAN": -3.11}, {"member": "0.2 Å into the amorphous Si₃N₄ from interface 2, the N face, (000-1), of Al₀.₂₅Ga₀.₇₅N under Si₃N₄ (started beside N4)", "note": "In HSE06 these atoms have left their sites in the clean stack, by up to 1.8 Å: in charge −1, N248. The energies and levels of such a charge include that rearrangement. In HSE06's charge 0 the H is no atom or hydride, but still a proton on an anion, and each electron beyond charge +1 lies on the stack's own atoms beside it.", "HSE06": -3.59, "HISS": -4.04, "r²SCAN": -2.95}, {"member": "0.1 Å into the amorphous Si₃N₄ from interface 2, the N face, (000-1), of Al₀.₂₅Ga₀.₇₅N under Si₃N₄ (started beside N274)", "note": "In HSE06's charge 0 the H is no atom or hydride, but still a proton on an anion, and each electron beyond charge +1 lies on the stack's own atoms beside it.", "HSE06": -3.44, "HISS": -3.9, "r²SCAN": -2.8}, {"member": "2.1 Å into the Al₀.₂₅Ga₀.₇₅N from interface 2, the N face, (000-1), of Al₀.₂₅Ga₀.₇₅N under Si₃N₄ (started beside N31)", "HSE06": -1.85, "HISS": -2.27, "r²SCAN": -1.21}, {"member": "5.1 Å into the Al₀.₂₅Ga₀.₇₅N from interface 2, the N face, (000-1), of Al₀.₂₅Ga₀.₇₅N under Si₃N₄ (started beside N65)", "note": "In HSE06's charge 0 the H is no atom or hydride, but still a proton on an anion, and each electron beyond charge +1 lies on the stack's own atoms beside it.", "HSE06": -1.76, "HISS": -2.26, "r²SCAN": -1.1}]}, {"quantity": "the level +1/0, in eV over the valence edge of Al₀.₂₅Ga₀.₇₅N", "methods_and_checks": ["Plane-wave PAW DFT, with waves that fade out about a cutoff of 510 eV and end at 561, the one k-point (¼, ¼, ¼) and 0.01 eV of Gaussian smearing. The meta-GGA r²SCAN and the screened hybrid HSE06 each relaxed all the atoms, at a fixed lattice. Each cell is a periodic stack of 200 to 350 atoms or so, and a charge's images are corrected for in a model of layered dielectrics. Each charge has the lowest form that a search found near that site with the charge kept at the defect. Where a level lies outside the stack's gap, one of its charges is only metastable, and may lie several eV over a form that gives its carrier to the bands. A layer's band edges are calculated apart, in the same functional on a k-mesh, and lined up by the potential at its inner atoms. They are the bulk material's, and lack a thin layer's confinement, though a monolayer's are those of the lone sheet. A crystal's have r²SCAN's shift from spin–orbit coupling, which nothing else has, and a glass's lie in the tails of its bands. Against 10 measured levels of dangling bonds at Si and SiC under SiO₂, HSE06 was 0.58 eV off on average (28% of the gap). That failed our check, as it did no better between like cases than predicting no change. On Si its +1/0 levels were on average 0.31 eV too low (28%), and its 0/−1 levels 0.13 eV too high (12%). On SiC those of a C adatom over a second-layer C, which may not be the measured centre, were 2.01 eV too high (62%). On the hollow site, which was tried afterwards, its +1/0 level was 0.43 eV too low (13%), and its 0/−1 level 0.92 eV too high (28%). Against 46 measured levels of main-group defects in bulk crystals, placed in the middle of such stacks' channels, HSE06 gave a value for 43, and was 0.13 eV off on average (7% of the gap). That missed our marks, but beat predicting no change between like cases. Against 24 measured levels of transition metals placed likewise, HSE06 was 0.18 eV off on average (13% of the gap). That passed our check. Against 9 measured levels in insulators, which are less surely assigned, HSE06 gave a value for 7, and was 0.54 eV off on average (8% of the insulator's calculated gap), mostly too low. That missed our marks, but beat predicting no change between like cases. Against 36 measured valence offsets at insulators, HSE06 was 0.73 eV off on average (36% of their size), mostly too low. That missed our marks, but beat predicting no change between like cases. HSE06's isotropic hyperfine couplings were a median of 22% from 9 measured ones. That missed our marks, but beat predicting no change between like cases."], "members": [{"member": "in charge +1, 5.6 Å into the amorphous Si₃N₄ from interface 1, the metal face, (0001), of Al₀.₂₅Ga₀.₇₅N under Si₃N₄; in charge 0, 5.7 Å into the amorphous Si₃N₄ from interface 2, the N face, (000-1), of Al₀.₂₅Ga₀.₇₅N under Si₃N₄ (started beside N245)", "note": "In HSE06 these two charges are never the lowest together. In HSE06 these atoms have left their sites in the clean stack, by up to 1.8 Å: in charge 0, Si224, N265 and N285. The energies and levels of such a charge include that rearrangement. In charge +1 the atoms ended in different forms in HSE06 and r²SCAN, so part of their difference is one of structure. In HSE06's charge 0 the defect's rebonding has left Si196 short of a bond, about 7 Å away and 0.7 Å into the amorphous Si₃N₄ from interface 2, the N face, (000-1), of Al₀.₂₅Ga₀.₇₅N under Si₃N₄. In HSE06's charge 0 the defect's rebonding has left Si224 short of a bond, about 4 Å away and 2.4 Å into the amorphous Si₃N₄ from interface 2, the N face, (000-1), of Al₀.₂₅Ga₀.₇₅N under Si₃N₄. In charge 0 an unpaired electron is centred there. A carrier on such an atom counts as staying at the defect, but the place given and the model of the images don't follow it there. In HSE06's charge −1 one of the stack's own H atoms has left its bond (N6–H164), which makes another defect. Its energy and levels include that reaction. In HSE06's charge 0 the H is no atom or hydride, but still a proton on an anion, and each electron beyond charge +1 lies on the stack's own atoms beside it.", "HSE06": 2.82, "HISS": 2.99, "TASK": 2.42, "r²SCAN": 2.12}, {"member": "in charge +1, 1.9 Å into the amorphous Si₃N₄ from interface 2, the N face, (000-1), of Al₀.₂₅Ga₀.₇₅N under Si₃N₄; in charge 0, 2.4 Å into the amorphous Si₃N₄ from interface 2, the N face, (000-1), of Al₀.₂₅Ga₀.₇₅N under Si₃N₄ (started beside N256)", "note": "In HSE06 these two charges are never the lowest together. In HSE06's charge 0 the defect's rebonding has left Si190 short of a bond, about 4 Å away and 3.4 Å into the amorphous Si₃N₄ from interface 2, the N face, (000-1), of Al₀.₂₅Ga₀.₇₅N under Si₃N₄. In charge 0 an unpaired electron is centred there. A carrier on such an atom counts as staying at the defect, but the place given and the model of the images don't follow it there. In HSE06's charge 0 and −1 the H is no atom or hydride, but still a proton on an anion, and each electron beyond charge +1 lies on the stack's own atoms beside it.", "HSE06": 3.68, "HISS": 4.2, "TASK": 3.39, "r²SCAN": 3.01}, {"member": "in charge +1, 0.2 Å into the amorphous Si₃N₄ from interface 2, the N face, (000-1), of Al₀.₂₅Ga₀.₇₅N under Si₃N₄; in charge 0, 0.1 Å into the amorphous Si₃N₄ from interface 2, the N face, (000-1), of Al₀.₂₅Ga₀.₇₅N under Si₃N₄ (started beside N4)", "note": "In HSE06 these two charges are never the lowest together. In HSE06 these atoms have left their sites in the clean stack, by up to 1.8 Å: in charge −1, N248. The energies and levels of such a charge include that rearrangement. In HSE06's charge 0 the H is no atom or hydride, but still a proton on an anion, and each electron beyond charge +1 lies on the stack's own atoms beside it."}, {"member": "in charge +1, 2.1 Å into the Al₀.₂₅Ga₀.₇₅N from interface 2, the N face, (000-1), of Al₀.₂₅Ga₀.₇₅N under Si₃N₄; in charge 0, 2.0 Å into the Al₀.₂₅Ga₀.₇₅N from interface 2, the N face, (000-1), of Al₀.₂₅Ga₀.₇₅N under Si₃N₄ (started beside N31)", "note": "In HSE06 these two charges are never the lowest together.", "HSE06": 4.5, "HISS": 5.09, "TASK": 4.08, "r²SCAN": 3.75}, {"member": "in charge +1, 5.1 Å into the Al₀.₂₅Ga₀.₇₅N from interface 2, the N face, (000-1), of Al₀.₂₅Ga₀.₇₅N under Si₃N₄; in charge 0, 5.8 Å into the Al₀.₂₅Ga₀.₇₅N from interface 2, the N face, (000-1), of Al₀.₂₅Ga₀.₇₅N under Si₃N₄ (started beside N65)", "note": "In HSE06 these two charges are never the lowest together. In HSE06's charge 0 the H is no atom or hydride, but still a proton on an anion, and each electron beyond charge +1 lies on the stack's own atoms beside it.", "HSE06": 4.66, "HISS": 5.21, "TASK": 4.3, "r²SCAN": 3.95}]}, {"quantity": "the formation energy of charge 0, in eV, with atoms exchanged with their elements", "methods_and_checks": ["Plane-wave PAW DFT, with waves that fade out about a cutoff of 510 eV and end at 561, the one k-point (¼, ¼, ¼) and 0.01 eV of Gaussian smearing. The meta-GGA r²SCAN and the screened hybrid HSE06 each relaxed all the atoms, at a fixed lattice. Each cell is a periodic stack of 200 to 350 atoms or so, and a charge's images are corrected for in a model of layered dielectrics. Each charge has the lowest form that a search found near that site with the charge kept at the defect. Where a level lies outside the stack's gap, one of its charges is only metastable, and may lie several eV over a form that gives its carrier to the bands. A layer's band edges are calculated apart, in the same functional on a k-mesh, and lined up by the potential at its inner atoms. They are the bulk material's, and lack a thin layer's confinement, though a monolayer's are those of the lone sheet. A crystal's have r²SCAN's shift from spin–orbit coupling, which nothing else has, and a glass's lie in the tails of its bands. Against 10 measured levels of dangling bonds at Si and SiC under SiO₂, HSE06 was 0.58 eV off on average (28% of the gap). That failed our check, as it did no better between like cases than predicting no change. On Si its +1/0 levels were on average 0.31 eV too low (28%), and its 0/−1 levels 0.13 eV too high (12%). On SiC those of a C adatom over a second-layer C, which may not be the measured centre, were 2.01 eV too high (62%). On the hollow site, which was tried afterwards, its +1/0 level was 0.43 eV too low (13%), and its 0/−1 level 0.92 eV too high (28%). Against 46 measured levels of main-group defects in bulk crystals, placed in the middle of such stacks' channels, HSE06 gave a value for 43, and was 0.13 eV off on average (7% of the gap). That missed our marks, but beat predicting no change between like cases. Against 24 measured levels of transition metals placed likewise, HSE06 was 0.18 eV off on average (13% of the gap). That passed our check. Against 9 measured levels in insulators, which are less surely assigned, HSE06 gave a value for 7, and was 0.54 eV off on average (8% of the insulator's calculated gap), mostly too low. That missed our marks, but beat predicting no change between like cases. Against 36 measured valence offsets at insulators, HSE06 was 0.73 eV off on average (36% of their size), mostly too low. That missed our marks, but beat predicting no change between like cases. HSE06's isotropic hyperfine couplings were a median of 22% from 9 measured ones. That missed our marks, but beat predicting no change between like cases."], "members": [{"member": "5.7 Å into the amorphous Si₃N₄ from interface 2, the N face, (000-1), of Al₀.₂₅Ga₀.₇₅N under Si₃N₄ (started beside N245)", "note": "In HSE06 these atoms have left their sites in the clean stack, by up to 1.8 Å: in charge 0, Si224, N265 and N285. The energies and levels of such a charge include that rearrangement. In charge +1 the atoms ended in different forms in HSE06 and r²SCAN, so part of their difference is one of structure. In HSE06's charge 0 the defect's rebonding has left Si196 short of a bond, about 7 Å away and 0.7 Å into the amorphous Si₃N₄ from interface 2, the N face, (000-1), of Al₀.₂₅Ga₀.₇₅N under Si₃N₄. In HSE06's charge 0 the defect's rebonding has left Si224 short of a bond, about 4 Å away and 2.4 Å into the amorphous Si₃N₄ from interface 2, the N face, (000-1), of Al₀.₂₅Ga₀.₇₅N under Si₃N₄. In charge 0 an unpaired electron is centred there. A carrier on such an atom counts as staying at the defect, but the place given and the model of the images don't follow it there. In HSE06's charge −1 one of the stack's own H atoms has left its bond (N6–H164), which makes another defect. Its energy and levels include that reaction. In HSE06's charge 0 the H is no atom or hydride, but still a proton on an anion, and each electron beyond charge +1 lies on the stack's own atoms beside it.", "HSE06": 0.5, "HISS": 0.24, "r²SCAN": 0.37}, {"member": "2.4 Å into the amorphous Si₃N₄ from interface 2, the N face, (000-1), of Al₀.₂₅Ga₀.₇₅N under Si₃N₄ (started beside N256)", "note": "In HSE06's charge 0 the defect's rebonding has left Si190 short of a bond, about 4 Å away and 3.4 Å into the amorphous Si₃N₄ from interface 2, the N face, (000-1), of Al₀.₂₅Ga₀.₇₅N under Si₃N₄. In charge 0 an unpaired electron is centred there. A carrier on such an atom counts as staying at the defect, but the place given and the model of the images don't follow it there. In HSE06's charge 0 and −1 the H is no atom or hydride, but still a proton on an anion, and each electron beyond charge +1 lies on the stack's own atoms beside it.", "HSE06": -0.1, "HISS": -0.25, "r²SCAN": -0.1}, {"member": "0.1 Å into the amorphous Si₃N₄ from interface 2, the N face, (000-1), of Al₀.₂₅Ga₀.₇₅N under Si₃N₄ (started beside N4)", "note": "In HSE06 these atoms have left their sites in the clean stack, by up to 1.8 Å: in charge −1, N248. The energies and levels of such a charge include that rearrangement. In HSE06's charge 0 the H is no atom or hydride, but still a proton on an anion, and each electron beyond charge +1 lies on the stack's own atoms beside it."}, {"member": "2.0 Å into the Al₀.₂₅Ga₀.₇₅N from interface 2, the N face, (000-1), of Al₀.₂₅Ga₀.₇₅N under Si₃N₄ (started beside N31)", "HSE06": 2.65, "HISS": 2.83, "r²SCAN": 2.54}, {"member": "5.8 Å into the Al₀.₂₅Ga₀.₇₅N from interface 2, the N face, (000-1), of Al₀.₂₅Ga₀.₇₅N under Si₃N₄ (started beside N65)", "note": "In HSE06's charge 0 the H is no atom or hydride, but still a proton on an anion, and each electron beyond charge +1 lies on the stack's own atoms beside it.", "HSE06": 2.9, "HISS": 2.95, "r²SCAN": 2.85}]}, {"quantity": "the level +1/−1, in eV over the valence edge of Al₀.₂₅Ga₀.₇₅N", "methods_and_checks": ["Plane-wave PAW DFT, with waves that fade out about a cutoff of 510 eV and end at 561, the one k-point (¼, ¼, ¼) and 0.01 eV of Gaussian smearing. The meta-GGA r²SCAN and the screened hybrid HSE06 each relaxed all the atoms, at a fixed lattice. Each cell is a periodic stack of 200 to 350 atoms or so, and a charge's images are corrected for in a model of layered dielectrics. Each charge has the lowest form that a search found near that site with the charge kept at the defect. Where a level lies outside the stack's gap, one of its charges is only metastable, and may lie several eV over a form that gives its carrier to the bands. A layer's band edges are calculated apart, in the same functional on a k-mesh, and lined up by the potential at its inner atoms. They are the bulk material's, and lack a thin layer's confinement, though a monolayer's are those of the lone sheet. A crystal's have r²SCAN's shift from spin–orbit coupling, which nothing else has, and a glass's lie in the tails of its bands. Against 10 measured levels of dangling bonds at Si and SiC under SiO₂, HSE06 was 0.58 eV off on average (28% of the gap). That failed our check, as it did no better between like cases than predicting no change. On Si its +1/0 levels were on average 0.31 eV too low (28%), and its 0/−1 levels 0.13 eV too high (12%). On SiC those of a C adatom over a second-layer C, which may not be the measured centre, were 2.01 eV too high (62%). On the hollow site, which was tried afterwards, its +1/0 level was 0.43 eV too low (13%), and its 0/−1 level 0.92 eV too high (28%). Against 46 measured levels of main-group defects in bulk crystals, placed in the middle of such stacks' channels, HSE06 gave a value for 43, and was 0.13 eV off on average (7% of the gap). That missed our marks, but beat predicting no change between like cases. Against 24 measured levels of transition metals placed likewise, HSE06 was 0.18 eV off on average (13% of the gap). That passed our check. Against 9 measured levels in insulators, which are less surely assigned, HSE06 gave a value for 7, and was 0.54 eV off on average (8% of the insulator's calculated gap), mostly too low. That missed our marks, but beat predicting no change between like cases. Against 36 measured valence offsets at insulators, HSE06 was 0.73 eV off on average (36% of their size), mostly too low. That missed our marks, but beat predicting no change between like cases. HSE06's isotropic hyperfine couplings were a median of 22% from 9 measured ones. That missed our marks, but beat predicting no change between like cases."], "members": [{"member": "in charge +1, 5.6 Å into the amorphous Si₃N₄ from interface 1, the metal face, (0001), of Al₀.₂₅Ga₀.₇₅N under Si₃N₄; in charge −1, 3.3 Å into the amorphous Si₃N₄ from interface 2, the N face, (000-1), of Al₀.₂₅Ga₀.₇₅N under Si₃N₄ (started beside N245)", "note": "In HSE06 these atoms have left their sites in the clean stack, by up to 1.8 Å: in charge 0, Si224, N265 and N285. The energies and levels of such a charge include that rearrangement. In charge +1 the atoms ended in different forms in HSE06 and r²SCAN, so part of their difference is one of structure. In HSE06's charge 0 the defect's rebonding has left Si196 short of a bond, about 7 Å away and 0.7 Å into the amorphous Si₃N₄ from interface 2, the N face, (000-1), of Al₀.₂₅Ga₀.₇₅N under Si₃N₄. In HSE06's charge 0 the defect's rebonding has left Si224 short of a bond, about 4 Å away and 2.4 Å into the amorphous Si₃N₄ from interface 2, the N face, (000-1), of Al₀.₂₅Ga₀.₇₅N under Si₃N₄. In charge 0 an unpaired electron is centred there. A carrier on such an atom counts as staying at the defect, but the place given and the model of the images don't follow it there. In HSE06's charge −1 one of the stack's own H atoms has left its bond (N6–H164), which makes another defect. Its energy and levels include that reaction. In HSE06's charge 0 the H is no atom or hydride, but still a proton on an anion, and each electron beyond charge +1 lies on the stack's own atoms beside it.", "HSE06": 2.66, "HISS": 2.95, "r²SCAN": 2.09}, {"member": "in charge +1, 2.1 Å into the amorphous Si₃N₄ from interface 2, the N face, (000-1), of Al₀.₂₅Ga₀.₇₅N under Si₃N₄; in charge −1, 2.4 Å into the amorphous Si₃N₄ from interface 2, the N face, (000-1), of Al₀.₂₅Ga₀.₇₅N under Si₃N₄ (started beside N248)", "note": "In HSE06 these atoms have left their sites in the clean stack, by up to 1.5 Å: in charge −1, N183. The energies and levels of such a charge include that rearrangement. In HSE06's charge +1, 0 and −1 one of the stack's own H atoms has left its bond (N14–H161), which makes another defect. Its energy and levels include that reaction. In HSE06's charge 0 and −1 the H is no atom or hydride, but still a proton on an anion, and each electron beyond charge +1 lies on the stack's own atoms beside it. A cell of twice the area moves HSE06's energy of charge −1 by -0.26 eV, so the values aren't converged to better than that.", "HSE06": 2.47, "HISS": 2.73, "TASK": 2.13, "r²SCAN": 1.87}, {"member": "in charge +1, 1.9 Å into the amorphous Si₃N₄ from interface 2, the N face, (000-1), of Al₀.₂₅Ga₀.₇₅N under Si₃N₄; in charge −1, 2.4 Å into the amorphous Si₃N₄ from interface 2, the N face, (000-1), of Al₀.₂₅Ga₀.₇₅N under Si₃N₄ (started beside N256)", "note": "In HSE06's charge 0 the defect's rebonding has left Si190 short of a bond, about 4 Å away and 3.4 Å into the amorphous Si₃N₄ from interface 2, the N face, (000-1), of Al₀.₂₅Ga₀.₇₅N under Si₃N₄. In charge 0 an unpaired electron is centred there. A carrier on such an atom counts as staying at the defect, but the place given and the model of the images don't follow it there. In HSE06's charge 0 and −1 the H is no atom or hydride, but still a proton on an anion, and each electron beyond charge +1 lies on the stack's own atoms beside it.", "HSE06": 3.5, "HISS": 3.92, "TASK": 3.21, "r²SCAN": 2.92}, {"member": "in charge +1, 0.2 Å into the amorphous Si₃N₄ from interface 2, the N face, (000-1), of Al₀.₂₅Ga₀.₇₅N under Si₃N₄; in charge −1, 1.2 Å into the amorphous Si₃N₄ from interface 2, the N face, (000-1), of Al₀.₂₅Ga₀.₇₅N under Si₃N₄ (started beside N4)", "note": "In HSE06 these atoms have left their sites in the clean stack, by up to 1.8 Å: in charge −1, N248. The energies and levels of such a charge include that rearrangement. In HSE06's charge 0 the H is no atom or hydride, but still a proton on an anion, and each electron beyond charge +1 lies on the stack's own atoms beside it.", "HSE06": 3.49, "HISS": 3.92, "TASK": 3.22, "r²SCAN": 3.07}, {"member": "in charge +1, 0.1 Å into the amorphous Si₃N₄ from interface 2, the N face, (000-1), of Al₀.₂₅Ga₀.₇₅N under Si₃N₄; in charge −1, 0.9 Å into the amorphous Si₃N₄ from interface 2, the N face, (000-1), of Al₀.₂₅Ga₀.₇₅N under Si₃N₄ (started beside N274)", "note": "In HSE06's charge 0 the H is no atom or hydride, but still a proton on an anion, and each electron beyond charge +1 lies on the stack's own atoms beside it.", "HSE06": 3.18, "HISS": 3.49, "TASK": 2.81, "r²SCAN": 2.59}, {"member": "in charge +1, 2.1 Å into the Al₀.₂₅Ga₀.₇₅N from interface 2, the N face, (000-1), of Al₀.₂₅Ga₀.₇₅N under Si₃N₄; in charge −1, 2.0 Å into the Al₀.₂₅Ga₀.₇₅N from interface 2, the N face, (000-1), of Al₀.₂₅Ga₀.₇₅N under Si₃N₄ (started beside N31)", "HSE06": 3.17, "HISS": 3.62, "TASK": 2.72, "r²SCAN": 2.56}, {"member": "in charge +1, 5.1 Å into the Al₀.₂₅Ga₀.₇₅N from interface 2, the N face, (000-1), of Al₀.₂₅Ga₀.₇₅N under Si₃N₄; in charge −1, 4.6 Å into the Al₀.₂₅Ga₀.₇₅N from interface 2, the N face, (000-1), of Al₀.₂₅Ga₀.₇₅N under Si₃N₄ (started beside N65)", "note": "In HSE06's charge 0 the H is no atom or hydride, but still a proton on an anion, and each electron beyond charge +1 lies on the stack's own atoms beside it.", "HSE06": 3.26, "HISS": 3.75, "TASK": 2.75, "r²SCAN": 2.64}]}, {"quantity": "the level 0/−1, in eV over the valence edge of Al₀.₂₅Ga₀.₇₅N", "methods_and_checks": ["Plane-wave PAW DFT, with waves that fade out about a cutoff of 510 eV and end at 561, the one k-point (¼, ¼, ¼) and 0.01 eV of Gaussian smearing. The meta-GGA r²SCAN and the screened hybrid HSE06 each relaxed all the atoms, at a fixed lattice. Each cell is a periodic stack of 200 to 350 atoms or so, and a charge's images are corrected for in a model of layered dielectrics. Each charge has the lowest form that a search found near that site with the charge kept at the defect. Where a level lies outside the stack's gap, one of its charges is only metastable, and may lie several eV over a form that gives its carrier to the bands. A layer's band edges are calculated apart, in the same functional on a k-mesh, and lined up by the potential at its inner atoms. They are the bulk material's, and lack a thin layer's confinement, though a monolayer's are those of the lone sheet. A crystal's have r²SCAN's shift from spin–orbit coupling, which nothing else has, and a glass's lie in the tails of its bands. Against 10 measured levels of dangling bonds at Si and SiC under SiO₂, HSE06 was 0.58 eV off on average (28% of the gap). That failed our check, as it did no better between like cases than predicting no change. On Si its +1/0 levels were on average 0.31 eV too low (28%), and its 0/−1 levels 0.13 eV too high (12%). On SiC those of a C adatom over a second-layer C, which may not be the measured centre, were 2.01 eV too high (62%). On the hollow site, which was tried afterwards, its +1/0 level was 0.43 eV too low (13%), and its 0/−1 level 0.92 eV too high (28%). Against 46 measured levels of main-group defects in bulk crystals, placed in the middle of such stacks' channels, HSE06 gave a value for 43, and was 0.13 eV off on average (7% of the gap). That missed our marks, but beat predicting no change between like cases. Against 24 measured levels of transition metals placed likewise, HSE06 was 0.18 eV off on average (13% of the gap). That passed our check. Against 9 measured levels in insulators, which are less surely assigned, HSE06 gave a value for 7, and was 0.54 eV off on average (8% of the insulator's calculated gap), mostly too low. That missed our marks, but beat predicting no change between like cases. Against 36 measured valence offsets at insulators, HSE06 was 0.73 eV off on average (36% of their size), mostly too low. That missed our marks, but beat predicting no change between like cases. HSE06's isotropic hyperfine couplings were a median of 22% from 9 measured ones. That missed our marks, but beat predicting no change between like cases."], "members": [{"member": "in charge 0, 5.7 Å into the amorphous Si₃N₄ from interface 2, the N face, (000-1), of Al₀.₂₅Ga₀.₇₅N under Si₃N₄; in charge −1, 3.3 Å into the amorphous Si₃N₄ from interface 2, the N face, (000-1), of Al₀.₂₅Ga₀.₇₅N under Si₃N₄ (started beside N245)", "note": "In HSE06 these two charges are never the lowest together. In HSE06 these atoms have left their sites in the clean stack, by up to 1.8 Å: in charge 0, Si224, N265 and N285. The energies and levels of such a charge include that rearrangement. In charge +1 the atoms ended in different forms in HSE06 and r²SCAN, so part of their difference is one of structure. In HSE06's charge 0 the defect's rebonding has left Si196 short of a bond, about 7 Å away and 0.7 Å into the amorphous Si₃N₄ from interface 2, the N face, (000-1), of Al₀.₂₅Ga₀.₇₅N under Si₃N₄. In HSE06's charge 0 the defect's rebonding has left Si224 short of a bond, about 4 Å away and 2.4 Å into the amorphous Si₃N₄ from interface 2, the N face, (000-1), of Al₀.₂₅Ga₀.₇₅N under Si₃N₄. In charge 0 an unpaired electron is centred there. A carrier on such an atom counts as staying at the defect, but the place given and the model of the images don't follow it there. In HSE06's charge −1 one of the stack's own H atoms has left its bond (N6–H164), which makes another defect. Its energy and levels include that reaction. In HSE06's charge 0 the H is no atom or hydride, but still a proton on an anion, and each electron beyond charge +1 lies on the stack's own atoms beside it.", "HSE06": 2.5, "HISS": 2.91, "TASK": 2.08, "r²SCAN": 2.05}, {"member": "in charge 0, 2.4 Å into the amorphous Si₃N₄ from interface 2, the N face, (000-1), of Al₀.₂₅Ga₀.₇₅N under Si₃N₄; in charge −1, 2.4 Å into the amorphous Si₃N₄ from interface 2, the N face, (000-1), of Al₀.₂₅Ga₀.₇₅N under Si₃N₄ (started beside N256)", "note": "In HSE06 these two charges are never the lowest together. In HSE06's charge 0 the defect's rebonding has left Si190 short of a bond, about 4 Å away and 3.4 Å into the amorphous Si₃N₄ from interface 2, the N face, (000-1), of Al₀.₂₅Ga₀.₇₅N under Si₃N₄. In charge 0 an unpaired electron is centred there. A carrier on such an atom counts as staying at the defect, but the place given and the model of the images don't follow it there. In HSE06's charge 0 and −1 the H is no atom or hydride, but still a proton on an anion, and each electron beyond charge +1 lies on the stack's own atoms beside it.", "HSE06": 3.32, "HISS": 3.65, "TASK": 3.03, "r²SCAN": 2.83}, {"member": "in charge 0, 0.1 Å into the amorphous Si₃N₄ from interface 2, the N face, (000-1), of Al₀.₂₅Ga₀.₇₅N under Si₃N₄; in charge −1, 1.2 Å into the amorphous Si₃N₄ from interface 2, the N face, (000-1), of Al₀.₂₅Ga₀.₇₅N under Si₃N₄ (started beside N4)", "note": "In HSE06 these two charges are never the lowest together. In HSE06 these atoms have left their sites in the clean stack, by up to 1.8 Å: in charge −1, N248. The energies and levels of such a charge include that rearrangement. In HSE06's charge 0 the H is no atom or hydride, but still a proton on an anion, and each electron beyond charge +1 lies on the stack's own atoms beside it."}, {"member": "in charge 0, 2.0 Å into the Al₀.₂₅Ga₀.₇₅N from interface 2, the N face, (000-1), of Al₀.₂₅Ga₀.₇₅N under Si₃N₄; in charge −1, 2.0 Å into the Al₀.₂₅Ga₀.₇₅N from interface 2, the N face, (000-1), of Al₀.₂₅Ga₀.₇₅N under Si₃N₄ (started beside N31)", "note": "In HSE06 these two charges are never the lowest together.", "HSE06": 1.84, "HISS": 2.14, "TASK": 1.35, "r²SCAN": 1.37}, {"member": "in charge 0, 5.8 Å into the Al₀.₂₅Ga₀.₇₅N from interface 2, the N face, (000-1), of Al₀.₂₅Ga₀.₇₅N under Si₃N₄; in charge −1, 4.6 Å into the Al₀.₂₅Ga₀.₇₅N from interface 2, the N face, (000-1), of Al₀.₂₅Ga₀.₇₅N under Si₃N₄ (started beside N65)", "note": "In HSE06 these two charges are never the lowest together. In HSE06's charge 0 the H is no atom or hydride, but still a proton on an anion, and each electron beyond charge +1 lies on the stack's own atoms beside it.", "HISS": 2.3, "TASK": 1.19, "r²SCAN": 1.33}]}, {"quantity": "the formation energy of charge −1, in eV, with atoms exchanged with their elements and the Fermi level at the valence edge of Al₀.₂₅Ga₀.₇₅N", "methods_and_checks": ["Plane-wave PAW DFT, with waves that fade out about a cutoff of 510 eV and end at 561, the one k-point (¼, ¼, ¼) and 0.01 eV of Gaussian smearing. The meta-GGA r²SCAN and the screened hybrid HSE06 each relaxed all the atoms, at a fixed lattice. Each cell is a periodic stack of 200 to 350 atoms or so, and a charge's images are corrected for in a model of layered dielectrics. Each charge has the lowest form that a search found near that site with the charge kept at the defect. Where a level lies outside the stack's gap, one of its charges is only metastable, and may lie several eV over a form that gives its carrier to the bands. A layer's band edges are calculated apart, in the same functional on a k-mesh, and lined up by the potential at its inner atoms. They are the bulk material's, and lack a thin layer's confinement, though a monolayer's are those of the lone sheet. A crystal's have r²SCAN's shift from spin–orbit coupling, which nothing else has, and a glass's lie in the tails of its bands. Against 10 measured levels of dangling bonds at Si and SiC under SiO₂, HSE06 was 0.58 eV off on average (28% of the gap). That failed our check, as it did no better between like cases than predicting no change. On Si its +1/0 levels were on average 0.31 eV too low (28%), and its 0/−1 levels 0.13 eV too high (12%). On SiC those of a C adatom over a second-layer C, which may not be the measured centre, were 2.01 eV too high (62%). On the hollow site, which was tried afterwards, its +1/0 level was 0.43 eV too low (13%), and its 0/−1 level 0.92 eV too high (28%). Against 46 measured levels of main-group defects in bulk crystals, placed in the middle of such stacks' channels, HSE06 gave a value for 43, and was 0.13 eV off on average (7% of the gap). That missed our marks, but beat predicting no change between like cases. Against 24 measured levels of transition metals placed likewise, HSE06 was 0.18 eV off on average (13% of the gap). That passed our check. Against 9 measured levels in insulators, which are less surely assigned, HSE06 gave a value for 7, and was 0.54 eV off on average (8% of the insulator's calculated gap), mostly too low. That missed our marks, but beat predicting no change between like cases. Against 36 measured valence offsets at insulators, HSE06 was 0.73 eV off on average (36% of their size), mostly too low. That missed our marks, but beat predicting no change between like cases. HSE06's isotropic hyperfine couplings were a median of 22% from 9 measured ones. That missed our marks, but beat predicting no change between like cases."], "members": [{"member": "3.3 Å into the amorphous Si₃N₄ from interface 2, the N face, (000-1), of Al₀.₂₅Ga₀.₇₅N under Si₃N₄ (started beside N245)", "note": "In HSE06 these atoms have left their sites in the clean stack, by up to 1.8 Å: in charge 0, Si224, N265 and N285. The energies and levels of such a charge include that rearrangement. In charge +1 the atoms ended in different forms in HSE06 and r²SCAN, so part of their difference is one of structure. In HSE06's charge 0 the defect's rebonding has left Si196 short of a bond, about 7 Å away and 0.7 Å into the amorphous Si₃N₄ from interface 2, the N face, (000-1), of Al₀.₂₅Ga₀.₇₅N under Si₃N₄. In HSE06's charge 0 the defect's rebonding has left Si224 short of a bond, about 4 Å away and 2.4 Å into the amorphous Si₃N₄ from interface 2, the N face, (000-1), of Al₀.₂₅Ga₀.₇₅N under Si₃N₄. In charge 0 an unpaired electron is centred there. A carrier on such an atom counts as staying at the defect, but the place given and the model of the images don't follow it there. In HSE06's charge −1 one of the stack's own H atoms has left its bond (N6–H164), which makes another defect. Its energy and levels include that reaction. In HSE06's charge 0 the H is no atom or hydride, but still a proton on an anion, and each electron beyond charge +1 lies on the stack's own atoms beside it.", "HSE06": 3.0, "HISS": 3.15, "r²SCAN": 2.43}, {"member": "2.4 Å into the amorphous Si₃N₄ from interface 2, the N face, (000-1), of Al₀.₂₅Ga₀.₇₅N under Si₃N₄ (started beside N248)", "note": "In HSE06 these atoms have left their sites in the clean stack, by up to 1.5 Å: in charge −1, N183. The energies and levels of such a charge include that rearrangement. In HSE06's charge +1, 0 and −1 one of the stack's own H atoms has left its bond (N14–H161), which makes another defect. Its energy and levels include that reaction. In HSE06's charge 0 and −1 the H is no atom or hydride, but still a proton on an anion, and each electron beyond charge +1 lies on the stack's own atoms beside it. A cell of twice the area moves HSE06's energy of charge −1 by -0.26 eV, so the values aren't converged to better than that.", "HSE06": 1.37, "HISS": 1.62, "r²SCAN": 0.79}, {"member": "2.4 Å into the amorphous Si₃N₄ from interface 2, the N face, (000-1), of Al₀.₂₅Ga₀.₇₅N under Si₃N₄ (started beside N256)", "note": "In HSE06's charge 0 the defect's rebonding has left Si190 short of a bond, about 4 Å away and 3.4 Å into the amorphous Si₃N₄ from interface 2, the N face, (000-1), of Al₀.₂₅Ga₀.₇₅N under Si₃N₄. In charge 0 an unpaired electron is centred there. A carrier on such an atom counts as staying at the defect, but the place given and the model of the images don't follow it there. In HSE06's charge 0 and −1 the H is no atom or hydride, but still a proton on an anion, and each electron beyond charge +1 lies on the stack's own atoms beside it.", "HSE06": 3.22, "HISS": 3.39, "r²SCAN": 2.73}, {"member": "1.2 Å into the amorphous Si₃N₄ from interface 2, the N face, (000-1), of Al₀.₂₅Ga₀.₇₅N under Si₃N₄ (started beside N4)", "note": "In HSE06 these atoms have left their sites in the clean stack, by up to 1.8 Å: in charge −1, N248. The energies and levels of such a charge include that rearrangement. In HSE06's charge 0 the H is no atom or hydride, but still a proton on an anion, and each electron beyond charge +1 lies on the stack's own atoms beside it.", "HSE06": 3.4}, {"member": "0.9 Å into the amorphous Si₃N₄ from interface 2, the N face, (000-1), of Al₀.₂₅Ga₀.₇₅N under Si₃N₄ (started beside N274)", "note": "In HSE06's charge 0 the H is no atom or hydride, but still a proton on an anion, and each electron beyond charge +1 lies on the stack's own atoms beside it.", "HSE06": 2.93, "HISS": 3.08, "r²SCAN": 2.38}, {"member": "2.0 Å into the Al₀.₂₅Ga₀.₇₅N from interface 2, the N face, (000-1), of Al₀.₂₅Ga₀.₇₅N under Si₃N₄ (started beside N31)", "HSE06": 4.49, "HISS": 4.97, "r²SCAN": 3.91}, {"member": "4.6 Å into the Al₀.₂₅Ga₀.₇₅N from interface 2, the N face, (000-1), of Al₀.₂₅Ga₀.₇₅N under Si₃N₄ (started beside N65)", "note": "In HSE06's charge 0 the H is no atom or hydride, but still a proton on an anion, and each electron beyond charge +1 lies on the stack's own atoms beside it.", "HSE06": 4.75, "HISS": 5.24, "r²SCAN": 4.18}]}]}